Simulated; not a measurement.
{"formula": "TeO2", "space_group": "C2/c", "property": "surface energy and band edges", "of": {"face": "(1 0 0)", "termination": "O, with Te at 1.11 Å beneath it as cut"}, "method": {"name": "r²SCAN+rVV10 on a slab, with HSE06 for the band edges that are marked so", "program": "dft", "known_error": "In our tests on ten faces, ionisation energies were on average 0.4 eV off in HSE06 and 0.8 in r²SCAN, and up to 1.1 and 1.7 too low (MgO), and seven faces' affinities 0.3 and 0.4 eV off on average, and up to 0.9 and 1.2; the surface energy is untested."}, "notes": ["The band edges are the crystal's own, and leave out the face's states in the gap.", "Layers, chains or molecules can stay where the learned potential left them, with forces under the limit, so the outer atoms' moves are unsure.", "The cut breaks no bond between nearest neighbours.", "The slab is bare and stoichiometric. A learned potential (PET-OMat) chose its cut and starting positions, from which r²SCAN+rVV10 relaxed it, with its middle held. A reconstruction may have been missed.", "The values leave out spin–orbit coupling.", "The remaining notes are on the crystal's structure and ground state.", "The gap in r²SCAN+rVV10 is typically 20 to 30% too narrow, by our tests."], "values": {"surface_energy_J_per_m2": 0.41, "ionisation_energy_eV": 7.09, "electron_affinity_eV": 4.06, "ionisation_energy_hse06_eV": 7.58, "electron_affinity_hse06_eV": 3.81, "gap_at_face_eV": 2.92, "empty_surface_states_below_conduction_bottom_eV": 0.1, "tensile_surface_stress_averaged_over_directions_N_per_m": 0.0, "outer_atoms_move_out_from_slab_middle_A": {"O": -0.05}}, "structure": {"cell": {"a": 7.236, "b": 4.925, "c": 5.256, "beta": 101}, "sites": [["Te", "4e", 0, 0.1785, 0.25], ["O", "8f", 0.1559, 0.0791, 0.6155]], "relaxed_in": "r²SCAN+rVV10", "starting_structure": "a calculated one from the Alexandria database", "slab": {"atoms": 42, "thickness_A": 24.9, "surface_cell": {"a": 5.26, "b": 4.93, "gamma": 90.0}}}, "ground_state": {"method": "r²SCAN+rVV10", "program": "dft", "energy_above_hull_meV_per_atom": 11, "magnetic_order": "none"}, "notes_on_the_results": {"notes": ["The remaining notes are on the crystal's structure and ground state.", "The crystal lies 11 meV per atom above another structure of this formula, a measured one (COD 1530871) in space group P4_32_12, whose strongest bonds, judged by their lengths, form a three-dimensional network."]}, "run_times": {"this_property": ["The learned potential PET-OMat, first guess at the structure, which DFT may not use (6 atoms): 6 s on 4 vCPUs (AMD EPYC).", "The learned potential PET-OMat, screening and relaxations of candidate slabs, 3 runs (at most 128 atoms): from 64 s (1 face) to 3.2 min (15 faces) on 16 vCPUs, summing to 5.3 min.", "r²SCAN+rVV10 relaxation in a fixed cell, 6 runs (cell with vacuum): from 14 s (24 atoms, 16 k-points, 5 steps) to 27 s (30 atoms, 16 k-points, 7 steps) on 16 vCPUs (AMD EPYC), summing to 1.8 min.", "r²SCAN+rVV10 single point, 6 runs (cell with vacuum): from 9 s (30 atoms, 12 k-points) to 17 s (36 atoms, 20 k-points) on 16 vCPUs (AMD EPYC), summing to 75 s.", "r²SCAN+rVV10 single point, 6 runs: from 5 s (6 atoms, 120 k-points) to 17 s (30 atoms, 9 k-points, cell with vacuum) on 4 vCPUs (AMD EPYC), summing to 62 s.", "r²SCAN+rVV10 single point with band energies, 3 runs (cell with vacuum): from 32 s (42 atoms, 20 k-points, bands at 28 k-points) to 39 s (48 atoms, 12 k-points, bands at 29 k-points) on 16 vCPUs (AMD EPYC), summing to 1.8 min.", "r²SCAN+rVV10 single point with band energies, 2 runs (6 atoms, bands at 1 k-point): 4 s (75 k-points) and 4 s (72 k-points) on 4 vCPUs (AMD EPYC).", "HSE06 single point with band energies (6 atoms, 75 k-points, bands at 4 k-points): 9 s on 16 vCPUs (AMD EPYC).", "HSE06 single point, 3 runs (cell with vacuum): from 20 s (24 atoms, 9 k-points) to 31 s (30 atoms, 9 k-points) on 16 vCPUs (AMD EPYC), summing to 78 s.", "Together these used 3.2 vCPU-hours.", "These runs were for 3 cuts of its faces together."]}}